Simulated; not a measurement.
{"formula": "IrSbS", "space_group": "Pca2_1", "property": "lattice thermal conductivity", "of": {"temperature_K": 300}, "method": {"name": "the phonons' Boltzmann equation with three-phonon, four-phonon and isotope scattering, and wave-like tunnelling between branches, on forces from r²SCAN", "program": "The DFT code, phono3py 4.13 and FourPhonon 1.3, with our own scripts for the force constants", "known_error": "In our test of r²SCAN near 300 K on 44 crystals that are bonded in three dimensions, it lay typically 13% above single crystals' measured values and 50% above polycrystals', and one in ten was off by a factor of 2."}, "notes": ["The crystal is taken as perfectly ordered, and any mixing of its elements on one kind of site, as in a solid solution, would usually lower the conductivity, and greatly if their masses differ widely.", "The conductivity is a mean over directions, for the perfect lattice as it is at 0 K, whether or not that survives to this temperature.", "The force constants were fitted to the forces in 118 randomly displaced supercells, with Born charges found by perturbation theory with r²SCAN.", "The strongest bonds set the cubic forces' share, which says little of a loosely held atom.", "The carriers' medians are weighted by the heat that each mode carries, and that of the free path needn't be the product of the other two. These medians follow whichever modes still carry the heat, so more scattering can raise them.", "Branches are counted from the lowest at each wavevector.", "The phonons' mesh has 729 wavevectors, and a listed mode's share of the heat is that of all its equivalent wavevectors together. The modes nearest Γ also stand for the longer waves that the mesh misses, so their shares, and those of the lowest frequencies, depend on the mesh.", "The grains' walls are taken to scatter every phonon. The values by axis within one grain have the bulk crystal's tunnelling.", "Wavevectors q are in the reciprocal axes of the conventional cell.", "The values leave out spin–orbit coupling.", "The remaining notes are on the crystal's structure and ground state.", "The gap in r²SCAN is typically 20 to 30% too narrow, by our tests."], "values": {"conductivity_W_per_m_K": 21, "conductivity_by_axis_W_per_m_K": {"a": 22, "b": 19, "c": 22}, "isotopically_pure_conductivity_W_per_m_K": 21, "conductivity_in_100_nm_grains_W_per_m_K": 9.5, "conductivity_by_axis_within_one_100_nm_grain_W_per_m_K": {"a": 9.6, "b": 8.2, "c": 11}, "frequency_below_which_heat_is_carried_in_100_nm_grains_cm-1": {"50%": 84, "90%": 132}, "percent_of_heat_by_the_lowest_three_branches_in_100_nm_grains": 67, "lattice_thermal_diffusivity_mm2_per_s": 11, "isochoric_heat_capacity_MJ_per_m3_K": 2.01, "heat_carriers": {"median_free_path_nm": 110, "median_speed_km_per_s": 2.7, "median_lifetime_ps": 42, "percent_of_heat_capacity_that_carries_half_the_heat": 1.9}, "frequency_below_which_heat_is_carried_cm-1": {"50%": 70, "90%": 114}, "percent_of_heat_by_frequency_cm-1": {"0 to 40": 16, "40 to 60": 24, "60 to 80": 21, "80 to 100": 22, "100 to 120": 9, "120 to 140": 4, "over 140": 4}, "percent_of_heat_by_branch": {"1": 28, "2": 26, "3": 27, "4": 6, "5": 3, "6": 1, "7 to 36": 9}, "modes_that_carry_the_most_heat": [{"branch": 3, "at": "q = (1/9, 1/9, 1/9)", "equivalent_wavevectors": 8, "frequency_cm-1": 52, "speed_km_per_s": 4.7, "lifetime_ps": 91, "percent_of_heat": 2.7}, {"branch": 3, "at": "q = (1/9, 1/9, 0)", "equivalent_wavevectors": 4, "frequency_cm-1": 44, "speed_km_per_s": 4.9, "lifetime_ps": 110, "percent_of_heat": 1.9}, {"branch": 3, "at": "q = (0, 1/9, 1/9)", "equivalent_wavevectors": 4, "frequency_cm-1": 44, "speed_km_per_s": 4.9, "lifetime_ps": 100, "percent_of_heat": 1.9}, {"branch": 3, "at": "q = (1/9, 0, 1/9)", "equivalent_wavevectors": 4, "frequency_cm-1": 44, "speed_km_per_s": 4.8, "lifetime_ps": 100, "percent_of_heat": 1.8}, {"branch": 3, "at": "q = (0, 0, 1/9)", "equivalent_wavevectors": 2, "frequency_cm-1": 33, "speed_km_per_s": 5.3, "lifetime_ps": 120, "percent_of_heat": 1.4}, {"branch": 3, "at": "q = (1/9, 0, 0)", "equivalent_wavevectors": 2, "frequency_cm-1": 34, "speed_km_per_s": 5.4, "lifetime_ps": 96, "percent_of_heat": 1.2}, {"branch": 3, "at": "q = (0, 1/9, 0)", "equivalent_wavevectors": 2, "frequency_cm-1": 34, "speed_km_per_s": 5.4, "lifetime_ps": 91, "percent_of_heat": 1.2}, {"branch": 3, "at": "q = (1/9, 2/9, 1/9)", "equivalent_wavevectors": 8, "frequency_cm-1": 74, "speed_km_per_s": 4.2, "lifetime_ps": 58, "percent_of_heat": 1.2}], "heat_capacity_weighted_anharmonic_linewidth_percent_of_frequency": 0.24, "cubic_forces_at_classical_thermal_displacements_percent_of_harmonic": 11, "four_phonon_percent_of_heat_carrying_phonons_scattering": 3, "tunnelling_percent_of_conductivity": 0}, "structure": {"cell": {"a": 6.079, "b": 6.066, "c": 6.079}, "sites": [["Ir", "4a", 0.0093, 0.2347, 0], ["Sb", "4a", 0.1194, 0.6344, 0.1166], ["S", "4a", 0.118, 0.1266, 0.3795]], "relaxed_in": "r²SCAN", "starting_structure": "a calculated one from the Materials Project"}, "ground_state": {"method": "r²SCAN", "program": "dft", "energy_above_hull_meV_per_atom": 0, "magnetic_order": "none"}, "notes_on_the_results": {"notes": ["The conductivity would be 3% higher without four-phonon scattering, and unchanged in the relaxation-time approximation.", "Our own correction for the longest sound waves, which phono3py's mesh samples poorly, gives 8% of the conductivity.", "By the fitted force constants, the lowest optical mode at Γ is 109 cm⁻¹, moving the atoms mostly along c, with 61% of its kinetic energy on Ir and 36% on Sb; and the lowest mode of the waves that double the cell, at q = (0, 1/2, 0), is 68 cm⁻¹, moving the atoms mostly along a, with 51% of its kinetic energy on Ir and 46% on Sb.", "A separate calculation of its harmonic spectrum, by frozen waves, found no imaginary mode at its own wavevectors."]}, "run_times": {"this_property": ["Drawing of randomly displaced supercells: 2 s on 4 vCPUs (AMD EPYC).", "r²SCAN single point, 96 runs: from 9 s (48 atoms, 2×2×2 k-mesh) to 37 s (60 atoms, 18 k-points) on 16 vCPUs, summing to 26 min.", "r²SCAN single point, 26 runs: from 22 s (36 atoms, 2×2×2 k-mesh) to 44 s (48 atoms, 6 k-points) on 4 vCPUs (AMD EPYC), summing to 14 min.", "r²SCAN DFPT permittivity and Born charges with their ground state (12 atoms, 96 k-points, further k-points of its own for the field's response): 48 s on 16 vCPUs (AMD EPYC).", "phono3py and FourPhonon, phonon Boltzmann transport with three-phonon scattering and randomly sampled four-phonon processes, after a fit of force constants to given forces (12 atoms, 729 three-phonon q-points): 3.5 min on 16 vCPUs (Intel Xeon).", "Together these used 9.0 vCPU-hours."]}}